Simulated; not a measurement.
{"material": "P2₁ HfZrO₄(001) on Fm-3m TaN(100)", "what": "A dielectric film's permittivity, and the inverse capacitance of its ideal interface, calculated in r²SCAN+rVV10", "check_against_measurements": "The interface capacitance from this method failed its check against measurements, so it is only an ideal, abrupt interface's and shouldn't be taken for a real device's. On six measured capacitors it did worse than guessing, being about 60 m²/F too low for two of amorphous Al₂O₃, for which sapphire stood in, and from 7 too low to 9 too high for the others. The permittivities were far better than guessing, but also missed the bars that were set beforehand: the static one through a few crystals with soft modes, and the electronic one narrowly.", "cell": {"method": "Both lattices are from r²SCAN+rVV10 in VASP, and the electrode is strained to fit the film. This is the pair's smallest fit, whose faces needn't be those that would grow. The learned potential PET-MAD, with D3's dispersion, relaxed 32 placings and chose the endings and how the two lie. r²SCAN+rVV10 in our DFT code then relaxed the stack to 0.01 eV/Å, within any symmetry that it nearly had, and with the electrode's last 3 Å held where that potential left it. The DFT runs have no spin. It wasn't searched for unstable modes, and nothing tests whether the two would react.", "film": {"bulk_lattice_lengths_A": [5.039, 5.06, 5.247], "atoms": 120, "thickness_between_outer_atoms_A": 25.6, "plane_at_the_interface_before_relaxing": "2 O"}, "electrode": {"bulk_lattice_lengths_A": [4.389, 4.389, 4.389], "atoms": 50, "thickness_between_outer_atoms_A": 9.0, "plane_at_the_interface_before_relaxing": "5 Ta and 5 N", "strain_in_the_plane": "+3.1% and +2.7%"}, "shortest_distance_across": "2.06 Å, from the electrode's Ta to the film's O"}, "warnings": ["The film is one ordered cell that stands in for an alloy, and its face is named on that cell's axes."], "definitions": "The permittivity is along the film's normal. For a film of thickness t, 1/C per area is t/(ε ε₀) plus this one interface's inverse capacitance, and a capacitor's other interface adds its own. t counts from where the film would begin if all its atoms had the density of its middle, and each Å by which that plane is moved into the film adds 11.29/ε m²/F. A negative value only means that the film acts thinner than t. The added oxide thickness is the same quantity in Å of SiO₂. The electrode's imperfect screening is included. A small part of that, the Fermi level's rise within its bands, was worked out from its levels outside the program. Here t counts from 1.20 Å above the electrode's highest atom. Our DFT code's own output counts t from the input's dielectric_boundary, midway between the two sides, and lacks that small part, so it prints another value.", "with_relaxed_ions": {"method": "r²SCAN+rVV10, on 4×4 k-points with 0.15 eV of Gaussian smearing. A charged sheet over the film draws in 3×10¹² electrons per cm², and the values come from a straight line through the potential's change in the film. The ions relax in its field, at 0 K, with the film free along its normal and in shear but clamped in its plane. Constant forces cancel those that the first relaxation left.", "program": "Our DFT code (PAW, 500 eV)", "known_error": "The permittivity was a median of 4% from measurements at room temperature, on 39 crystals, but four of the five measured above 30 came out 18 to 110% too high. The inverse capacitance failed its check, and in trials on about 40 stacks a thicker film, a tighter relaxation or an electrode's finer k-mesh moved it by up to 0.8 m²/F, but for one that then fell into another structure.", "warnings": ["Some of these results are doubtful; see the notes after them."], "errors_from_the_lines_bend_and_any_leak_alone": {"permittivity": 0.2, "inverse_capacitance_m2_per_F": 0.09}, "static_permittivity": 19.9, "inverse_interface_capacitance_m2_per_F": -0.3, "added_oxide_thickness_A": -0.1, "notes_on_the_results": {"warnings": ["The gate stack's results may be far off because 0.6% of the carriers leaked into the film. Try fewer carriers or a smaller smearing width. If the film atoms closest to the channel are conducting, move dielectric_boundary past them.", "The gate stack's results may be inaccurate because the permittivity varies by 1.0% near the middle of the film. Use a thicker film of one material."]}}, "with_frozen_ions": {"method": "r²SCAN+rVV10, on 4×4 k-points with 0.15 eV of Gaussian smearing. A charged sheet over the film draws in 3×10¹² electrons per cm², and the values come from a straight line through the potential's change in the film. The ions are frozen.", "program": "Our DFT code (PAW, 500 eV)", "known_error": "The permittivity was 5% too high on average, against 36 measured crystals. This inverse capacitance wasn't compared with measurements. A k-mesh twice as fine moved it by up to 0.3 m²/F on ten electrodes. VASP repeated it within 0.5 on five of the six stacks that had a value in both codes.", "warnings": ["Some of these results are doubtful; see the notes after them."], "errors_from_the_lines_bend_and_any_leak_alone": {"permittivity": 0.02, "inverse_capacitance_m2_per_F": 0.2}, "electronic_permittivity": 4.79, "inverse_interface_capacitance_m2_per_F": -3.0, "added_oxide_thickness_A": -1.0, "notes_on_the_results": {"warnings": ["The gate stack's results may be far off because 1.5% of the carriers leaked into the film. Try fewer carriers or a smaller smearing width. If the film atoms closest to the channel are conducting, move dielectric_boundary past them."]}}, "bulk_crystal": {"method": "The dielectric response of the film's bulk crystal in r²SCAN+rVV10, along the film's normal, at 0 K and in a fixed cell", "program": "our DFT code", "known_error": "Against measurements, the electronic value was 5% too high on average (41 crystals). The static one was a median of 5% off (43), but up to 60% too high where a mode is soft, and over three times too high in rutile.", "pressure_at_this_lattice_GPa": 0.3, "static_permittivity": 19.9, "electronic_permittivity": 4.82}, "structure": {"about": "As relaxed above. The first 120 atoms are the film's.", "cell_in_the_plane_A": [[5.039, 5.06], [-5.039, 5.06]], "symbols": "O O Hf Hf O O O O Zr Zr O O O O Hf Hf O O O O Zr Zr O O O O Hf Hf O O O O Zr Zr O O O O Hf Hf O O O O Zr Zr O O O O Hf Hf O O O O Zr Zr O O O O Hf Hf O O O O Zr Zr O O O O Hf Hf O O O O Zr Zr O O O O Hf Hf O O O O Zr Zr O O O O Hf Hf O O O O Zr Zr O O O O Hf Hf O O O O Zr Zr O O Ta N Ta N Ta N Ta N Ta N Ta N Ta N Ta N Ta N Ta N Ta N Ta N Ta N Ta N Ta N Ta N Ta N Ta N Ta N Ta N Ta N Ta N Ta N Ta N Ta N", "positions_A": "0.02 6.35 42.25; 2.50 3.97 42.05; 1.22 2.56 41.32; 3.82 5.17 41.14; -2.33 6.70 40.45; 0.12 3.85 40.23; 0.10 1.33 39.66; 2.79 4.28 39.33; -1.20 7.65 38.71; 1.21 5.14 38.44; -2.84 6.88 37.82; -0.14 8.93 37.43; -0.17 6.40 37.08; 2.23 4.36 36.65; 1.18 2.60 36.09; 3.87 5.14 35.77; -2.19 6.91 35.21; 0.19 3.87 34.75; 0.19 1.35 34.50; 2.88 4.42 34.00; -1.17 7.66 33.45; 1.19 5.13 33.13; -2.88 6.96 32.58; -0.18 8.94 32.08; -0.19 6.40 31.86; 2.19 4.42 31.36; 1.18 2.61 30.83; 3.88 5.14 30.50; -2.17 6.95 29.97; 0.21 3.87 29.46; 0.20 1.34 29.26; 2.90 4.45 28.73; -1.17 7.66 28.20; 1.19 5.13 27.87; -2.88 6.98 27.33; -0.18 8.94 26.81; -0.19 6.41 26.61; 2.19 4.42 26.10; 1.17 2.61 25.57; 3.88 5.14 25.23; -2.18 6.94 24.69; 0.21 3.87 24.20; 0.20 1.35 24.02; 2.88 4.45 23.45; -1.17 7.66 22.95; 1.17 5.14 22.58; -2.85 6.98 22.01; -0.15 8.96 21.64; -0.25 6.44 21.33; 2.20 4.38 20.71; 1.12 2.61 20.29; 3.95 5.19 20.12; -2.37 6.85 19.18; 0.08 3.88 18.95; 0.15 1.32 18.81; 2.83 3.74 16.96; -0.30 7.92 17.20; 0.98 4.87 17.17; -1.08 5.99 16.72; -4.39 4.65 16.68; 0.02 1.29 42.25; -2.54 3.97 42.05; 1.22 7.63 41.32; -1.22 5.17 41.14; 2.71 6.70 40.45; 0.12 8.91 40.23; 0.10 6.39 39.66; -2.24 4.28 39.33; -1.20 2.59 38.71; -3.83 5.14 38.44; 2.20 6.88 37.82; -0.14 3.87 37.43; -0.17 1.34 37.08; -2.81 4.36 36.65; 1.18 7.66 36.09; -1.17 5.14 35.77; 2.85 6.91 35.21; 0.19 8.93 34.75; 0.19 6.41 34.50; -2.16 4.42 34.00; -1.17 2.60 33.45; -3.85 5.13 33.13; 2.16 6.96 32.58; -0.18 3.87 32.08; -0.19 1.34 31.87; -2.85 4.42 31.36; 1.18 7.67 30.83; -1.16 5.14 30.50; 2.87 6.95 29.97; 0.21 8.93 29.46; 0.20 6.40 29.26; -2.14 4.44 28.73; -1.17 2.60 28.20; -3.85 5.13 27.87; 2.16 6.98 27.34; -0.18 3.88 26.81; -0.20 1.34 26.62; -2.85 4.42 26.10; 1.18 7.67 25.57; -1.15 5.13 25.25; 2.87 6.96 24.71; 0.20 8.94 24.22; 0.20 6.40 23.99; -2.13 4.44 23.49; -1.18 2.61 22.95; -3.80 5.15 22.63; 2.15 6.95 22.06; -0.18 3.89 21.55; -0.18 1.37 21.43; -2.86 4.43 20.85; 1.10 7.68 20.30; -1.21 5.22 19.88; 2.81 6.83 19.49; -0.17 8.81 19.09; 0.32 6.39 18.75; -2.33 4.33 18.26; -1.46 2.60 17.80; -3.25 6.17 17.33; 1.96 6.76 16.83; 0.28 2.74 16.72; 1.96 6.53 6.30; 0.94 4.53 6.00; 0.87 4.73 8.25; 1.87 6.78 8.35; 1.86 6.95 10.47; 0.80 4.92 10.49; 0.86 4.66 12.72; 1.95 6.67 12.58; 2.04 6.83 14.71; 0.88 4.92 15.00; -1.06 5.52 6.30; -2.08 3.52 6.00; -2.16 3.72 8.25; -1.16 5.77 8.35; -1.14 5.82 10.53; -1.97 3.77 10.49; -2.18 3.74 12.71; -1.06 5.77 12.64; -1.31 5.54 14.73; -1.99 3.58 14.99; 2.97 3.50 6.30; -3.09 6.56 6.00; -3.16 6.76 8.25; 2.87 3.75 8.35; 2.67 3.68 10.59; -3.16 6.61 10.46; -3.17 6.86 12.67; 3.30 3.42 12.67; 2.78 3.79 14.71; -3.07 6.76 14.95; -0.05 2.49 6.30; 3.97 5.55 6.00; 3.89 5.75 8.25; -0.15 2.74 8.35; 0.11 2.76 10.51; 3.89 5.75 10.43; 3.65 5.53 12.56; -0.29 2.61 12.54; 0.09 2.77 14.64; 3.99 5.74 14.65; -4.09 4.51 6.30; -0.07 7.57 6.00; -0.14 7.77 8.25; -4.18 4.76 8.35; -4.08 4.49 10.48; -0.29 7.77 10.48; 0.19 7.85 12.69; -4.24 4.95 12.52; -4.07 4.68 14.65; -0.06 7.79 14.88"}, "run_times": ["structure search with the learned potential PET-MAD and D3 (170 atoms): 653 s on 16 vCPUs (AMD EPYC).", "r²SCAN+rVV10 relaxation of the stack in our DFT code (170 atoms): 1,217 s on 32 vCPUs (AMD EPYC).", "r²SCAN+rVV10 gating of the stack with frozen ions in our DFT code (170 atoms): 929 s on 32 vCPUs (AMD EPYC).", "r²SCAN+rVV10 gating of the stack with relaxed ions in our DFT code (170 atoms): 3,147 s on 60 vCPUs (Intel Xeon).", "r²SCAN+rVV10 dielectric response of the bulk crystal in our DFT code (12 atoms): 72 s on 16 vCPUs (AMD EPYC)."]}